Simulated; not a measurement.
{"formula": "TlZn(SO4)Cl", "space_group": "P2_1/c", "property": "spin–orbit splittings at the band edges", "method": {"name": "r²SCAN with spin–orbit coupling", "program": "dft", "known_error": "In our tests on 11 semiconductors with no atom heavier than tellurium, r²SCAN's split-off energies were typically 5% under the measured ones (in Carrier and Wei, arXiv:cond-mat/0403409), while its gaps are usually too narrow, and its spin splittings have had only one test against measurement (Sakano et al., arXiv:1205.3005)."}, "notes": ["The bands, and so the gap, were made self-consistent with spin–orbit coupling, with no atom moved.", "The crystal has an inversion, which with time reversal keeps every level twofold, so no band's spins are split.", "Coordinates of k are in the reciprocal axes of the conventional cell.", "The remaining notes are on the crystal's structure and ground state.", "The gap in r²SCAN is typically 20 to 30% too narrow, by our tests.", "With spin–orbit coupling a gap in r²SCAN is usually too narrow, so it needn't be nearer the real one than the gap without."], "structure": {"cell": {"a": 7.223, "b": 9.594, "c": 8.113, "beta": 94.11}, "sites": [["Tl", "4e", 0.1299, 0.0888, 0.291], ["Zn", "4e", 0.4053, 0.6997, 0.4623], ["S", "4e", 0.3884, 0.0624, 0.7282], ["Cl", "4e", 0.1231, 0.682, 0.5441], ["O", "4e", 0.2054, 0.0692, 0.6416], ["O", "4e", 0.385, 0.1431, 0.886], ["O", "4e", 0.4465, 0.5838, 0.2665], ["O", "4e", 0.4648, 0.6189, 0.8729]], "relaxed_in": "r²SCAN", "starting_structure": "a measured one from the Crystallography Open Database"}, "values": {"r²SCAN_gap_without_the_coupling_eV": 4.93, "r²SCAN_gap_with_the_coupling_eV": 4.71, "valence_top_at": "zone-boundary point k = (0.5, 0, 0)", "conduction_bottom_at": "near k = (0.5, 0.08, 0)", "valence_spin_splitting_meV": 0, "valence_spin_splitting_coefficient_α_eV_Å": 0, "conduction_spin_splitting_meV": 0, "conduction_spin_splitting_coefficient_α_eV_Å": 0}, "ground_state": {"method": "r²SCAN", "program": "dft", "energy_above_hull_meV_per_atom": 0, "magnetic_order": "none"}, "notes_on_the_results": {"notes": ["Without the coupling, the valence edge at the zone-boundary point k = (0.5, 0, 0) has three levels within 215 meV. With it, the second pair of levels there lies 149 meV lower than the first, and the third 216 meV lower. The closest fit to one threefold level has a split-off energy of under 1 meV. That doesn't count as a value, since unrelated levels can fit so small an energy by chance.", "Without the coupling, the conduction edge isn't a threefold level that lies clear of the other bands, so it gets no split-off energy."]}, "run_times": {"this_property": ["r²SCAN+SOC single point with band energies (32 atoms, 16 k-points, with a search for the band edges over many further k-points): 33 s on 16 vCPUs (AMD EPYC)."]}}